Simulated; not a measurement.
{"formula": "Sb2TeS2", "space_group": "R3m", "property": "relaxed structure and formation energy", "method": {"name": "r²SCAN+rVV10", "program": "our DFT code", "known_error": "On layered crystals in our tests, it missed measured formation enthalpies by 0.08 eV per atom and volumes by 1.9% on average. Its competing phases and elements may have used one too. Put on one zero, their energies agreed within 0.13 meV per atom in nine of ten, but about one magnetic run in fifty ended in another state."}, "notes": ["A learned potential took the relaxation's first steps, and DFT finished it. No distortion of lower symmetry was looked for, except any that an order of spins or orbitals brings, so the crystal may be unstable against one.", "The values with spin–orbit coupling rest on a further run, with no atom moved. All the others leave it out. In our tests on six compounds, our DFT code and VASP differed by 0.01 eV per atom on average in the coupling's effect on the formation energy.", "The hull is built from a list of measured and predicted phases of these elements, in the same method. Most of those were relaxed by a learned potential and then loosely by DFT, which in a few left the potential's cell as it was.", "A label such as Sb1 counts that element's sites, in the structure's order.", "The formation energy is relative to rhombohedral Sb, trigonal Te and orthorhombic S₈.", "Our list of phases has no other structure of this formula, so none was compared.", "Without spin–orbit coupling, a narrow gap in r²SCAN+rVV10 of a compound of Sb, Te, Hg or Tl can be too wide as well as too narrow.", "With spin–orbit coupling a gap in r²SCAN+rVV10 is usually too narrow, so it needn't be nearer the real one than the gap without."], "values": {"formation_energy_eV_per_atom": -0.212, "energy_above_hull_meV_per_atom": 44, "cohesive_energy_eV_per_atom": 3.06, "band_gap_eV": 0.8, "gap_is_direct": false, "least_direct_gap_eV": 0.87, "density_g_per_cm3": 5.38, "volume_Å3_per_atom": 26.87, "magnetic_order": "none", "formation_energy_with_spin_orbit_eV_per_atom": -0.201, "band_gap_with_spin_orbit_eV": 0.49, "least_direct_gap_with_spin_orbit_eV": 0.57, "dimensions_of_bonding": 2, "is_polar": true, "nearest_neighbours_Å": {"Sb–S": 2.7, "Sb–Te": 2.94}, "neighbours": {"Sb1": "3 S at 2.93 Å and 3 Te at 2.94 Å", "Sb2": "6 S (3 at 2.70 and 3 at 2.88 Å) [SbS₆ octahedron, angles 87 to 97°]", "Te": "3 Sb at 2.94 Å", "S1": "6 Sb (3 at 2.88 and 3 at 2.93 Å)", "S2": "3 Sb at 2.70 Å"}, "lowest_mixture_of_other_formulas": [{"formula": "Sb2S3", "space_group": "Pnma", "share_of_atoms": 0.667, "formation_energy_eV_per_atom": -0.319, "structure_is_from": "the Materials Project"}, {"formula": "Sb2Te3", "space_group": "R-3m", "share_of_atoms": 0.333, "formation_energy_eV_per_atom": -0.128, "structure_is_from": "the Materials Project"}], "energy_above_that_mixture_meV_per_atom": 44}, "structure": {"cell": {"a": 4.026, "c": 28.719}, "sites": [["Sb", "3a", 0, 0, 0], ["Sb", "3a", 0, 0, 0.2121], ["Te", "3a", 0, 0, 0.3958], ["S", "3a", 0, 0, 0.6048], ["S", "3a", 0, 0, 0.8312]], "relaxed_in": "r²SCAN+rVV10", "before_relaxation": {"source": "a calculated one from the Alexandria database", "space_group": "R3m", "cell": {"a": 4.055, "c": 29.96}, "sites": [["Sb", "3a", 0, 0, 0], ["Sb", "3a", 0, 0, 0.2163], ["Te", "3a", 0, 0, 0.394], ["S", "3a", 0, 0, 0.6075], ["S", "3a", 0, 0, 0.8372]]}}, "notes_on_the_results": {"notes": ["Through its 3 Te and 3 S, Sb1 shares edges with 9 Sb, and corners with 3 Sb (Sb–S–Sb 179°). Through its 6 S, Sb2 shares edges with 9 Sb, and corners with 3 Sb (Sb–S–Sb 179°).", "The strongest bonds, judged by their lengths, form layers, and the shortest contact between those is Te–S at 3.74 Å.", "No moments survive from a start with parallel spins.", "The band gap is indirect, from a point near k = (0.28, 0, 0.94) to a point near k = (0.01, 0.06, 0.17). The least direct gap lies at a point near k = (0, 0.05, 0.2). Here k is in the reciprocal axes of the conventional cell."]}, "run_times": {"relaxation_and_ground_state": ["The learned potential PET-MAD, first guess at the structure, which DFT may not use (5 atoms): 11 s on 4 vCPUs (AMD EPYC).", "Our DFT code, r²SCAN+rVV10 single point, 2 runs (5 atoms, 100 k-points): 6 s (spin-polarised) and 6 s on 4 vCPUs.", "Our DFT code, r²SCAN+rVV10 relaxation, 2 runs (5 atoms): 14 s (144 k-points, 8 steps) and 14 s (392 k-points, 5 steps) on 4 vCPUs.", "Our DFT code, r²SCAN+rVV10 single point with band energies, 4 runs (5 atoms, 200 k-points): from 5 s (bands at 19 k-points) to 20 s (bands at 57 k-points) on 4 vCPUs, summing to 62 s.", "Our DFT code, r²SCAN+rVV10 single point with band energies (5 atoms, 200 k-points, bands at 46 k-points): 5 s on 16 vCPUs (Intel Xeon).", "Our DFT code, r²SCAN+rVV10+SOC single point with band energies (5 atoms, 100 k-points, bands at 12 k-points): 9 s on 16 vCPUs (Intel Xeon).", "Our DFT code, r²SCAN+rVV10+SOC single point with band energies (5 atoms, 100 k-points, with a search for the band edges over many further k-points): 4 s on one H100 GPU.", "Together these used 11 vCPU-minutes and 4 s of an H100."]}}